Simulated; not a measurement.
{"formula": "RbBaFe2Br8", "space_group": "P-1", "property": "magnetic ground state among collinear orders", "method": {"name": "r²SCAN+U+rVV10 (U = 2.5 eV on Fe)", "program": "dft", "known_error": "On oxides and halides with a U in our tests, it told rightly whether a magnet has a net moment or is an antiferromagnet in 158 of 184, missed measured ordered moments by 0.3 μB on average, and gave an order to 10 of 11 that really have none. Its competing phases and elements may have used any of our builds. Put on one zero, their energies agreed within 0.13 meV per atom in nine of ten, but about one magnetic run in fifty ended in another state."}, "notes": ["The moments are spins alone, and a site's is that within a sphere whose radius is about 0.4 of its atom's shortest bond.", "A label such as Br3 counts that element's sites, in the structure's order.", "With a U, an order of the d orbitals can distort a crystal far more than it really does."], "caution": "Some of these results are doubtful; see the notes after them.", "values": {"magnetic_order": "antiferromagnetic", "kind_of_order_is_decided_in_this_method": false, "net_moment_μB_per_formula_unit": 0.0, "site_moments_μB": {"Fe": [3.72, -3.72], "Br3": [0.09, -0.09], "Br4": [0.09, -0.09], "Br2": [0.08, -0.08], "Br1": [0.07, -0.07]}, "list_of_orders": [{"order": "the ground state's order (spins opposed in all of the Fe–Fe pairs at 5.59 Å, none at 5.72 Å, none at 6.07 Å and none at 6.63 Å)", "energy_meV_per_magnetic_atom": -0.5}, {"order": "spins opposed in all of the Fe–Fe pairs at 5.59 Å, none at 5.72 Å, all at 6.07 Å and none at 6.63 Å", "energy_meV_per_magnetic_atom": -0.3}, {"order": "parallel spins", "energy_meV_per_magnetic_atom": 0}, {"order": "spins opposed in none of the Fe–Fe pairs at 5.59 Å, none at 5.72 Å, all at 6.07 Å and none at 6.63 Å", "energy_meV_per_magnetic_atom": 1.2}]}, "structure": {"cell": {"a": 5.717, "b": 6.634, "c": 11.549, "alpha": 86.06, "beta": 83.07, "gamma": 65.73}, "sites": [["Rb", "1a", 0, 0, 0], ["Ba", "1f", 0.5, 0, 0.5], ["Fe", "2i", 0.0586, 0.4404, 0.2594], ["Br", "2i", 0.0078, 0.8873, 0.6671], ["Br", "2i", 0.2785, 0.5114, 0.405], ["Br", "2i", 0.3145, 0.3424, 0.0776], ["Br", "2i", 0.3231, 0.2311, 0.763]], "relaxed_in": "r²SCAN+U+rVV10 (U = 2.5 eV on Fe)", "starting_structure": "a calculated one from the Alexandria database"}, "ground_state": {"method": "r²SCAN+U+rVV10", "program": "dft", "energy_above_hull_meV_per_atom": 84}, "notes_on_the_results": {"notes": ["By their coarse meshes of k-points, the list's energies can be several meV off.", "The crystal's relaxation began in space group P-3 with 12 atoms in the primitive cell, and didn't keep that symmetry.", "The magnetic order is undecided, since the lowest states are too close to rank with confidence. One of them has a net moment of 9.0 μB per formula unit, and the values are for another. Spins are opposed in all of the Fe–Fe pairs at 5.59 Å and in none at 5.72 Å. The spins form (001) layers 5.5 to 5.9 Å apart, two up and two down.", "This is the lowest state found from 23 collinear starts. The list's distances and energies, per Fe, are from rougher runs with fewer k-points, on the structure relaxed from parallel spins. With the full k-points, and relaxed only where that promised a gain, this state lies 0.5 meV per Fe below parallel spins. Relaxing this order promised next to no gain, so its structure is the one to which the parallel start relaxed. The list leaves out further states, from +4.8 up.", "The electrons with a U may settle in several states, and this is the lowest that a search found in this cell. The orbitals with a U have less symmetry than the starting structure, and the atoms were free to follow. A run that starts from free atoms' orbitals, with high parallel spins, ends instead in another metallic state. That lies 35 meV per atom above the lowest state that a search of the orbitals finds, with both on a starting guess that a learned potential had relaxed and DFT hadn't.", "The ground state's Fermi level lies about 0.2 eV above a gap of about 0.8 eV, with 2 electrons between them for every 24 atoms, and about 0.1 eV below a gap of about 1.6 eV, with 2 holes between them for every 24 atoms.", "The crystal comes out as a metal with its U, which suits insulators: a U favours moments, and an order of charges or orbitals that would open a gap can be missed."]}}